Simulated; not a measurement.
{"formula": "Pb2CrO5", "space_group": "C2/m", "property": "lattice thermal conductivity", "of": {"temperature_K": 300}, "method": {"name": "the phonons' Boltzmann equation by relaxation times, with three-phonon and isotope scattering, and wave-like tunnelling between branches, on forces from r²SCAN", "program": "The DFT code and phono3py 4.13, with our own scripts for the force constants", "known_error": "In our tests near 300 K, some in PBEsol, crystals that were too anharmonic for this method or had imaginary modes came out at 0.3 to 4 times the measured value."}, "notes": ["An element's sites are numbered in the order in which the structure lists them.", "Wavevectors q are in the reciprocal axes of the conventional cell.", "The vibrations are calculated without spin–orbit coupling, which can shift them with such heavy atoms.", "The remaining notes are on the crystal's structure and ground state.", "The gap in r²SCAN is typically 20 to 30% too narrow, by our tests."], "caution": "Some of these results are doubtful; see the notes after them.", "structure": {"cell": {"a": 13.994, "b": 5.705, "c": 7.16, "beta": 114.59}, "sites": [["Pb", "4i", 0.0197, 0, 0.2656], ["Pb", "4i", 0.3576, 0, 0.8897], ["Cr", "4i", 0.3298, 0, 0.3394], ["O", "4g", 0, 0.2478, 0], ["O", "4i", 0.2044, 0, 0.2944], ["O", "4i", 0.403, 0, 0.5897], ["O", "8j", 0.1458, 0.2681, 0.7692]], "relaxed_in": "r²SCAN", "starting_structure": "a measured one from the Crystallography Open Database"}, "values": {"conductivity_W_per_m_K": null}, "ground_state": {"method": "r²SCAN", "program": "dft", "energy_above_hull_meV_per_atom": 0, "magnetic_order": "none"}, "notes_on_the_results": {"notes": ["The conductivity isn't settled, since the fitted force constants give imaginary phonons, among them one of 6i cm⁻¹ at q = (0, 1/6, 0) (in the Brillouin zone of C2/m), with 77% of its kinetic energy on Pb (41% on Pb2 and 36% on Pb1) and 14% on O, which may be the fit's error or a real instability.", "With the imaginary modes simply left out, phono3py gives 0.76 W/(m K) at 300 K, as a mean over directions, with principal values from 0.60 to 0.86. That is by relaxation times and tunnelling, and without four-phonon scattering. It may be far off, and counts as no value. In our test in DFT, five real crystals with modes of up to 110i cm⁻¹ came out at 0.3 to 1.9 times their measured conductivities.", "A separate calculation of its harmonic spectrum, by frozen waves, found no imaginary mode at its own wavevectors."]}, "run_times": {"this_property": ["Drawing of randomly displaced supercells: 2 s on 4 vCPUs (Intel Xeon).", "r²SCAN single point, 90 runs: from 14 s (48 atoms, 6 k-points) to 3.2 min (80 atoms, 12 k-points) on 4 vCPUs, summing to 92 min.", "r²SCAN DFPT permittivity and Born charges with their ground state (16 atoms, 60 k-points, further k-points of its own for the field's response): 47 s on 4 vCPUs (Intel Xeon 6975P-C).", "phono3py, harmonic phonons, after a fit of force constants to given forces (16 atoms, 378 q-points): 87 s on 16 vCPUs (AMD EPYC).", "phono3py, phonon Boltzmann transport by relaxation times with three-phonon scattering, after a fit of force constants to given forces (16 atoms, 378 q-points): 2.3 min on 16 vCPUs (Intel Xeon).", "Together these used 7.2 vCPU-hours."]}}